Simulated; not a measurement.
{"formula": "CaY2O4", "space_group": "Cmcm", "property": "lattice thermal conductivity", "of": {"temperature_K": 300}, "method": {"name": "the phonons' Boltzmann equation with three-phonon, four-phonon and isotope scattering, and wave-like tunnelling between branches, on forces from r²SCAN", "program": "The DFT code, phono3py 4.13 and FourPhonon 1.3, with our own scripts for the force constants", "known_error": "In our test of r²SCAN near 300 K on 44 crystals that are bonded in three dimensions, it lay typically 13% above single crystals' measured values and 50% above polycrystals', and one in ten was off by a factor of 2."}, "notes": ["The crystal is taken as perfectly ordered, and any mixing of its elements on one kind of site, as in a solid solution, would usually lower the conductivity, and greatly if their masses differ widely.", "The conductivity is a mean over directions, for the perfect lattice as it is at 0 K, whether or not that survives to this temperature.", "The force constants were fitted to the forces in 100 randomly displaced supercells, with Born charges found by perturbation theory with r²SCAN.", "The strongest bonds set the cubic forces' share, which says little of a loosely held atom.", "The carriers' medians are weighted by the heat that each mode carries, and that of the free path needn't be the product of the other two. These medians follow whichever modes still carry the heat, so more scattering can raise them.", "Branches are counted from the lowest at each wavevector.", "The phonons' mesh has 650 wavevectors, and a listed mode's share of the heat is that of all its equivalent wavevectors together. The modes nearest Γ also stand for the longer waves that the mesh misses, so their shares, and those of the lowest frequencies, depend on the mesh.", "Tunnelling between branches is in the conductivity, and is left out of the shares of the heat and of the medians.", "An element's sites are numbered in the order in which the structure lists them.", "Wavevectors q are in the reciprocal axes of the conventional cell.", "The remaining notes are on the crystal's structure and ground state.", "The gap in r²SCAN is typically 20 to 30% too narrow, by our tests."], "caution": "The crystal's structure or ground state is in some doubt; see the notes after the results.", "structure": {"cell": {"a": 3.299, "b": 10.991, "c": 10.884}, "sites": [["Ca", "4c", 0, 0.1122, 0.25], ["Y", "8f", 0, 0.3677, 0.0745], ["O", "4a", 0, 0, 0], ["O", "4c", 0, 0.4673, 0.25], ["O", "8f", 0, 0.2673, 0.6133]], "relaxed_in": "r²SCAN", "starting_structure": "a calculated one from the Materials Project"}, "values": {"conductivity_W_per_m_K": 5.3, "conductivity_by_axis_W_per_m_K": {"a": 7.0, "b": 4.8, "c": 4.1}, "isotopically_pure_conductivity_W_per_m_K": 5.3, "conductivity_in_100_nm_grains_W_per_m_K": 4.2, "conductivity_by_axis_within_one_100_nm_grain_W_per_m_K": {"a": 6.2, "b": 3.4, "c": 3.0}, "frequency_below_which_heat_is_carried_in_100_nm_grains_cm-1": {"50%": 119, "90%": 273}, "percent_of_heat_by_the_lowest_three_branches_in_100_nm_grains": 31, "lattice_thermal_diffusivity_mm2_per_s": 2.2, "isochoric_heat_capacity_MJ_per_m3_K": 2.43, "heat_carriers": {"median_free_path_nm": 8.6, "median_speed_km_per_s": 3.4, "median_lifetime_ps": 2.6, "percent_of_heat_capacity_that_carries_half_the_heat": 2.0}, "frequency_below_which_heat_is_carried_cm-1": {"50%": 89, "90%": 243}, "percent_of_heat_by_frequency_cm-1": {"0 to 50": 25, "50 to 100": 29, "100 to 150": 18, "150 to 200": 13, "200 to 250": 7, "250 to 300": 3, "300 to 350": 2, "over 350": 4}, "percent_of_heat_by_branch": {"1": 9, "2": 21, "3": 6, "4": 17, "5": 7, "6": 3, "7 to 42": 37}, "modes_that_carry_the_most_heat": [{"branch": 4, "at": "q = (0, 1/5, 0)", "equivalent_wavevectors": 2, "frequency_cm-1": 44, "speed_km_per_s": 7.2, "lifetime_ps": 32, "percent_of_heat": 3.6}, {"branch": 2, "at": "q = (1/13, 1/5, 0)", "equivalent_wavevectors": 4, "frequency_cm-1": 44, "speed_km_per_s": 4.8, "lifetime_ps": 27, "percent_of_heat": 2.8}, {"branch": 2, "at": "q = (1/13, 0, 1/5)", "equivalent_wavevectors": 4, "frequency_cm-1": 39, "speed_km_per_s": 5.0, "lifetime_ps": 23, "percent_of_heat": 2.7}, {"branch": 4, "at": "q = (0, 0, 1/5)", "equivalent_wavevectors": 2, "frequency_cm-1": 39, "speed_km_per_s": 6.3, "lifetime_ps": 29, "percent_of_heat": 2.5}, {"branch": 2, "at": "q = (0, 1/5, 1/5)", "equivalent_wavevectors": 4, "frequency_cm-1": 31, "speed_km_per_s": 3.4, "lifetime_ps": 52, "percent_of_heat": 2.4}, {"branch": 4, "at": "q = (1/13, 0, 0)", "equivalent_wavevectors": 2, "frequency_cm-1": 60, "speed_km_per_s": 7.5, "lifetime_ps": 12, "percent_of_heat": 2.0}, {"branch": 4, "at": "q = (0, 1/5, 1/5)", "equivalent_wavevectors": 4, "frequency_cm-1": 60, "speed_km_per_s": 6.5, "lifetime_ps": 12, "percent_of_heat": 1.9}, {"branch": 2, "at": "q = (0, 0, 1/5)", "equivalent_wavevectors": 2, "frequency_cm-1": 24, "speed_km_per_s": 3.8, "lifetime_ps": 56, "percent_of_heat": 1.8}], "heat_capacity_weighted_anharmonic_linewidth_percent_of_frequency": 2.9, "cubic_forces_at_classical_thermal_displacements_percent_of_harmonic": 15, "four_phonon_percent_of_heat_carrying_phonons_scattering": 15, "tunnelling_percent_of_conductivity": 10}, "ground_state": {"method": "r²SCAN", "program": "dft", "energy_above_hull_meV_per_atom": 74, "magnetic_order": "none"}, "notes_on_the_results": {"notes": ["The conductivity would be 26% higher without four-phonon scattering, and 1% lower in the relaxation-time approximation.", "Our own correction for the longest sound waves, which phono3py's mesh samples poorly, gives 10% of the conductivity.", "The grains' walls are taken to scatter every phonon. The conductivity in grains includes 0.52 W/(m K) of tunnelling, which was calculated again with the walls' scattering added to the modes' widths. The values by axis within one grain include tunnelling.", "Tunnelling isn't calculated again for the mean values without four-phonon scattering and with one isotope of each element, but is held at 0.51 W/(m K).", "By the fitted force constants, the lowest optical mode at Γ is 33 cm⁻¹, moving the atoms mostly along a, with 81% of its kinetic energy on Y and 19% on O (14% on O3); and the lowest mode of the waves that double the cell, at q = (0, 0, 1/2), is 24 cm⁻¹, moving the atoms mostly along a, with 71% of its kinetic energy on Y and 21% on O (13% on O3). Under 40 cm⁻¹ the fit can be off by tens of cm⁻¹, and can hide a weak instability. A mode can be low because its atoms are heavy, so these shares needn't show which atom is held most loosely.", "A separate calculation of its harmonic spectrum, by frozen waves, found no imaginary mode at its own wavevectors.", "The remaining notes are on the crystal's structure and ground state.", "Another structure of this formula, one from the Materials Project in space group Fd-3m, lies 17 meV per atom below the crystal."]}, "run_times": {"this_property": ["Drawing of randomly displaced supercells: 1 s on 4 vCPUs (Intel Xeon).", "r²SCAN single point, 40 runs: from 15 s (70 atoms, 2 k-points) to 34 s (56 atoms, 6 k-points) on 4 vCPUs (AMD EPYC), summing to 14 min.", "r²SCAN single point, 64 runs: from 5 s (56 atoms, 8 k-points) to 20 s (70 atoms, 12 k-points) on 16 vCPUs, summing to 12 min.", "r²SCAN DFPT permittivity and Born charges with their ground state (14 atoms, 81 k-points, further k-points of its own for the field's response): 12 s on 16 vCPUs (AMD EPYC).", "phono3py and FourPhonon, phonon Boltzmann transport with three-phonon scattering and randomly sampled four-phonon processes, after a fit of force constants to given forces (14 atoms, 650 three-phonon q-points): 4.8 min on 16 vCPUs (AMD EPYC).", "Together these used 5.5 vCPU-hours."]}}